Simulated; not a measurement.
{"material": "YMg", "space_group": "Pm-3m (221)", "method": "Plane-wave PAW DFT in our DFT code, on a perfect, fully ordered crystal, which may really be disordered, or stable only at another pressure or temperature. The main method, r²SCAN, relaxed it at 0 K within its space group, and searched its primitive cell for a lower electronic or magnetic state. Its Fermi surface is in r²SCAN, PBEsol, LAK (the meta-GGA of Lebeda, Aschebrock and Kümmel), HSE06 and r²SCAN with spin–orbit coupling, all from that structure and any moments, with no further search. Spin–orbit coupling is left out unless it's named. The interpolated bands were cut into sheets at a row of energies, for a thermal mean at 295 K, and Chambers's formula was summed over the electrons' semiclassical orbits on them, without magnetic breakdown. Except in any section on phonons, the scattering isn't calculated. Every state is assumed to have either the same mean free path λ or the same relaxation time, whose size then cancels from the weak-field Hall coefficient.", "definitions": "The Hall tensor R is that of E = (R B) × J, and is negative for electrons. Its mean is a third of its trace. The Hall density is 1/|eR|, from that mean, and counts the carriers only for a single round pocket. ρλ is the resistivity times an equal path, and its mean is that of the mean conductivity. The Hall mobility is the size of the mean R over the mean resistivity, so in an anisotropic metal it mixes directions. It's left out where the anisotropy is extreme, or puts it above the mobility for every choice of axes. The ballistic conductance is per area of the named plane. x lies along a, y in the plane of a and b, and z at right angles to both.", "tests": "Our tests, as shares of a Hall tensor's largest component (or of 0.5e-10 m³/C, if that is more), for assumed scattering: in the main method, finer meshes and sheets moved about 4,000 metals' tensors at 0 K by a median 0.3%, about one in 100 by over 10%, and the worst by 56%. Our own sum over the triangles stands in for the orbits where the usual sheets failed, where ρλ differs over tenfold between directions, or where the tensors at 0 and 295 K lie very far apart. In PBEsol, VASP with BoltzTraP2 repeated 131 cells of up to 8 atoms within a median 2.5% for equal paths and 5% for equal times, though a tenth were over about 20% off, and the worst 73%. The finer settings moved the mean transverse magnetoresistance at 100 T nm by a median 0.3% of itself and up to 20%, where it's over 0.001%. HSE06's k-mesh is twice as coarse as the others', and neither it nor the phonons' meshes were tested.", "lab_check": "Our Hall coefficients missed their lab check, which was fixed beforehand for equal paths. In 15 nonmagnetic compounds at room temperature, two of them silicides and none an aluminide, the main method's differed from the measured ones by a median 59%, with one sign wrong, and 5 of 14 elements' signs were wrong too. For equal times the compounds' differed by 57%, with no sign wrong. With the phonons' own scattering they differed by 39%, with no sign wrong, in the 14 that gave a value. Most of the measurements are of films or were read off figures, and three doubtful ones were left out. Other studies of three of our worst misses, which we looked for only afterwards, differ from those used by up to tenfold and lie nearer to ours, so these figures may overstate our errors up to twofold.", "series": ["Crystals in Pm-3m with 1 Mg and 1 X in the primitive cell: Hall coefficients", "Crystals in Pm-3m with 1 Y and 1 X in the primitive cell: Hall coefficients"], "doubts": ["Some of these results are doubtful; see the notes after them."], "with_the_phonons'_scattering": {"method": "The linearised Boltzmann equation was solved at 295 K, at each functional's own 0 K lattice and without spin–orbit coupling, with harmonic phonons and their couplings from density-functional perturbation theory. It leaves out thermal expansion, anharmonicity, defects and all other scattering. The mean free path is ρλ over the resistivity, averaged over three axes.", "doubts": ["Some of these results are doubtful; see the notes after them."], "by_method": {"r²SCAN": {"Hall_coefficient_1e-10_m3_C": -0.092, "resistivity_uohm_cm": 30.9, "mean_free_path_nm": 3.87, "Hall_mobility_cm2_V_s": 0.3, "cell_lengths_A": [3.815, 3.815, 3.815]}, "PBEsol": {"Hall_coefficient_1e-10_m3_C": 0.003, "resistivity_uohm_cm": 46.3, "mean_free_path_nm": 2.5, "cell_lengths_A": [3.759, 3.759, 3.759]}, "RPBE": {"Hall_coefficient_1e-10_m3_C": -0.224, "resistivity_uohm_cm": 35.2, "mean_free_path_nm": 3.4, "Hall_mobility_cm2_V_s": 0.64, "cell_lengths_A": [3.847, 3.847, 3.847]}}, "the_resistivity's_lab_check": "This method missed its lab check. At room temperature the main method differed from the measured phonon-limited resistivities of 10 compounds by a factor of 1.6 on average (7 too low). Studies of one compound can differ by 70%. It differed from 16 less certain values, most of which include defects' resistance, by a factor of 1.9 on average (15 too low).", "notes_on_the_results": {"doubts": ["In r²SCAN, PBEsol and RPBE the program puts the Hall tensor's numerical error at over 5%."]}}, "Hall_coefficient_at_295_K_for_assumed_scattering_1e-10_m3_C": {"r²SCAN": {"equal_mean_free_paths": 1.78, "equal_relaxation_times": 0.377}, "PBEsol": {"equal_mean_free_paths": 1.93, "equal_relaxation_times": 0.205}, "LAK": {"equal_mean_free_paths": 1.55, "equal_relaxation_times": 1.07}, "HSE06": {"equal_mean_free_paths": 1.49, "equal_relaxation_times": 0.659}, "r²SCAN with spin–orbit coupling": {"equal_mean_free_paths": 1.71, "equal_relaxation_times": 0.476}}, "its_mean_for_equal_paths": {"sign": "All 5 methods with a value have it positive, though they share that assumption.", "range_across_methods_1e-10_m3_C": 0.44, "as_percent_of_their_mean_size": 26.0}, "by_band_in_r²SCAN_for_equal_paths": {"about": "The bands near the Fermi level, upwards in energy, but for those with next to no part. Two that a screw axis sticks together on a face of the zone count as one.", "bands": [{"percent_of_the_conductivity": 0.7, "part_of_the_mean_Hall_coefficient_1e-10_m3_C": 0.215}, {"percent_of_the_conductivity": 96.3, "part_of_the_mean_Hall_coefficient_1e-10_m3_C": 2.24}, {"percent_of_the_conductivity": 3.1, "part_of_the_mean_Hall_coefficient_1e-10_m3_C": -0.676}]}, "magnetoresistance": {"about": "The rise of the resistivity in a field, in % and to no finer than 0.001, for equal paths. It depends only on the field times the path. A mean is over fields and currents along x, y and z. These values have no lab check.", "transverse_mean": {"r²SCAN": {"100 T nm": 0.72, "1000 T nm": 14.0}, "PBEsol": {"100 T nm": 0.69, "1000 T nm": 14.0}, "LAK": {"100 T nm": 0.82, "1000 T nm": 15.0}, "HSE06": {"100 T nm": 0.75, "1000 T nm": 15.0}, "r²SCAN with spin–orbit coupling": {"100 T nm": 0.7, "1000 T nm": 14.0}}, "longitudinal_mean": {"r²SCAN": {"100 T nm": 0.37, "1000 T nm": 7.1}, "PBEsol": {"100 T nm": 0.36, "1000 T nm": 8.4}, "LAK": {"100 T nm": 0.39, "1000 T nm": 6.3}, "HSE06": {"100 T nm": 0.36, "1000 T nm": 6.1}, "r²SCAN with spin–orbit coupling": {"100 T nm": 0.34, "1000 T nm": 7.2}}}, "Fermi_surface": {"r²SCAN": {"rho_lambda_1e-16_ohm_m2": 12.0, "mean_speed_1e5_m_s": 4.19, "ballistic_conductance_1e15_S_m2": {"(001)": 0.61, "(110)": 0.639, "(111)": 0.601}}, "PBEsol": {"rho_lambda_1e-16_ohm_m2": 11.7, "mean_speed_1e5_m_s": 3.42, "ballistic_conductance_1e15_S_m2": {"(001)": 0.634, "(110)": 0.64, "(111)": 0.605}}, "LAK": {"rho_lambda_1e-16_ohm_m2": 12.5, "mean_speed_1e5_m_s": 4.6, "ballistic_conductance_1e15_S_m2": {"(001)": 0.578, "(110)": 0.616, "(111)": 0.589}}, "HSE06": {"rho_lambda_1e-16_ohm_m2": 12.2, "mean_speed_1e5_m_s": 5.13, "ballistic_conductance_1e15_S_m2": {"(001)": 0.595, "(110)": 0.633, "(111)": 0.604}}, "r²SCAN with spin–orbit coupling": {"rho_lambda_1e-16_ohm_m2": 12.0, "mean_speed_1e5_m_s": 4.19, "ballistic_conductance_1e15_S_m2": {"(001)": 0.608, "(110)": 0.637, "(111)": 0.6}}}, "at_0_K": {"Hall_coefficient_1e-10_m3_C": {"r²SCAN": {"equal_mean_free_paths": 2.46, "equal_relaxation_times": 0.531}}, "largest_change_of_a_component_with_finer_meshes_and_sheets_in_r²SCAN": {"equal_mean_free_paths": {"1e-10_m3_C": 0.001, "percent_of_the_largest_component": 0.1}, "equal_relaxation_times": {"1e-10_m3_C": 0.0, "percent_of_the_largest_component": 0.0}}}, "copper_calculated_likewise": {"Hall_coefficient_at_295_K_1e-10_m3_C": {"with_the_phonons'_scattering": {"r²SCAN": -0.399, "PBEsol": -0.389, "RPBE": -0.477}, "equal_mean_free_paths": {"r²SCAN": -0.357, "PBEsol": -0.358, "LAK": -0.35, "HSE06": -0.375}, "equal_relaxation_times": {"r²SCAN": -0.452, "PBEsol": -0.453, "LAK": -0.444, "HSE06": -0.472}}, "transverse_magnetoresistance_at_100_T_nm_percent": {"r²SCAN": 0.027, "PBEsol": 0.027, "LAK": 0.027, "HSE06": 0.028}}, "structure_in_r²SCAN": {"conventional_cell": {"lengths_A": [3.815, 3.815, 3.815], "angles_deg": [90.0, 90.0, 90.0]}, "primitive_vectors_A": [[3.815, 0.0, 0.0], [0.0, 3.815, 0.0], [0.0, 0.0, 3.815]], "fractional_sites": [["Y", 0.0, 0.0, 0.0], ["Mg", 0.5, 0.5, 0.5]]}, "notes_on_the_results": {"doubts": ["The mean Hall coefficient's sign depends on the scattering: r²SCAN's for equal paths is the opposite of that for the phonons' own scattering in r²SCAN and RPBE, and so may be wrong."]}, "run_times": ["r²SCAN relaxation of the crystal, with a search for lower electronic states, in our DFT code (2 atoms): 29 s on 32 vCPUs (Intel Xeon).", "r²SCAN Fermi sheets at 295 K, with their orbits in a magnetic field, in our DFT code (2 atoms): 178 s on 16 vCPUs (AMD EPYC).", "r²SCAN Fermi sheets at 0 K, with their orbits in a magnetic field, in our DFT code, 2 runs (2 atoms): 15 to 16 s each on 16 vCPUs (Intel Xeon).", "PBEsol Fermi sheets at 295 K, with their orbits in a magnetic field, in our DFT code (2 atoms): 78 s on 16 vCPUs (Intel Xeon).", "LAK Fermi sheets at 295 K, with their orbits in a magnetic field, in our DFT code (2 atoms): 80 s on 16 vCPUs (AMD EPYC).", "HSE06 Fermi sheets at 295 K, with their orbits in a magnetic field, in our DFT code (2 atoms): 120 s on 16 vCPUs (Intel Xeon).", "r²SCAN with spin–orbit coupling Fermi sheets at 295 K, with their orbits in a magnetic field, in our DFT code (2 atoms): 182 s on 16 vCPUs (Intel Xeon).", "r²SCAN phonons and their Hall coefficient, in our DFT code (2 atoms): 300 s on 32 vCPUs (AMD EPYC 9755).", "PBEsol relaxation of the crystal, with a search for lower electronic states, in our DFT code (2 atoms): 21 s on 32 vCPUs (Intel Xeon).", "PBEsol phonons and their Hall coefficient, in our DFT code (2 atoms): 374 s on 32 vCPUs (Intel Xeon).", "RPBE relaxation of the crystal, with a search for lower electronic states, in our DFT code (2 atoms): 15 s on 32 vCPUs (Intel Xeon).", "RPBE phonons and their Hall coefficient, in our DFT code (2 atoms): 138 s on 32 vCPUs (AMD EPYC)."]}